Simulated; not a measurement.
{"material": "amorphous Pb₄₅Nb₂₇Hf₂₀Bi₈ oxide", "nominal_atomic_percent": {"Bi": 3.02, "Hf": 7.56, "Nb": 10.21, "O": 62.19, "Pb": 17.01}, "how_its_cells_were_made": "The learned potential PET-MAD-S 1.6 cooled 6 melts of about 100 atoms (starting temperature 3800 to 4500 K) at 84 to 99 K/ps, with its pressure corrected to DFT's, to 45% of their starting temperature, and then to 300 K in a few ps. VASP, in r²SCAN+rVV10 without spin, then relaxed each glass's atoms and volume at 0 K. Springs kept the hot anions from pairing. So fast a quench leaves more disorder than a real glass has, and the composition may really crystallise or unmix.", "cell": "Number 1 of 6. One cell's values scatter about the glass's.", "atoms_in_the_cell": {"Bi": 3, "Hf": 7, "Nb": 11, "O": 63, "Pb": 17}, "structure": {"method": "A learned potential's quench, last relaxed in r²SCAN+rVV10 by our DFT code.", "cubic_cell_side_angstrom": 11.711, "positions_angstrom": {"Bi": [[7.16, 3.41, 9.92], [10.6, 6.28, 2.82], [11.32, 1.8, 4.59]], "Hf": [[9.89, 10.79, 7.42], [2.14, 4.43, 3.22], [7.86, 6.55, 8.89], [10.57, 0.09, 1.74], [2.46, 1.12, 1.02], [9.77, 8.56, 0.07], [8.14, 0.22, 4.47]], "Nb": [[4.14, 5.36, 9.08], [0.07, 3.09, 1.11], [8.69, 0.13, 10.34], [10.95, 8.09, 8.7], [6.76, 0.85, 7.93], [5.09, 7.83, 10.84], [2.64, 11.0, 4.3], [4.5, 4.18, 0.43], [1.64, 8.8, 7.0], [1.93, 3.07, 9.69], [10.14, 6.42, 6.17]], "O": [[2.09, 9.45, 3.18], [8.4, 8.39, 1.62], [2.45, 1.47, 10.62], [2.56, 3.74, 4.99], [4.24, 3.62, 10.24], [8.47, 10.1, 11.07], [6.36, 2.7, 8.02], [10.9, 5.09, 5.21], [6.57, 0.41, 3.21], [10.98, 10.06, 0.89], [9.41, 7.44, 10.0], [6.7, 7.35, 7.34], [3.33, 0.36, 2.81], [10.61, 6.85, 0.77], [2.72, 10.0, 7.96], [9.42, 8.69, 7.67], [8.95, 11.12, 2.72], [8.63, 1.88, 8.99], [10.78, 6.26, 8.08], [11.65, 9.86, 7.92], [0.13, 2.87, 9.34], [0.22, 4.62, 2.38], [6.33, 6.9, 4.4], [10.88, 0.82, 6.72], [6.99, 0.63, 6.1], [1.43, 3.7, 11.65], [2.53, 2.57, 7.96], [10.56, 2.15, 2.45], [4.09, 5.0, 7.25], [2.98, 7.75, 6.17], [1.67, 2.53, 2.39], [6.21, 5.25, 9.06], [11.65, 7.79, 6.12], [0.38, 1.13, 0.62], [8.56, 5.65, 7.0], [4.2, 2.24, 0.95], [10.32, 11.57, 9.41], [4.15, 7.26, 9.12], [1.93, 6.24, 4.0], [9.38, 10.61, 5.47], [9.2, 7.44, 4.88], [6.83, 0.69, 10.19], [1.2, 10.16, 5.58], [6.85, 7.39, 10.61], [2.34, 0.85, 5.45], [6.25, 4.2, 0.77], [9.17, 1.84, 4.58], [11.41, 8.78, 10.42], [4.1, 10.26, 4.98], [5.05, 9.53, 9.96], [3.71, 4.79, 2.07], [8.81, 5.23, 2.63], [9.23, 0.87, 0.26], [4.61, 8.46, 0.81], [10.18, 3.7, 0.35], [11.68, 11.7, 3.51], [2.49, 10.91, 0.48], [8.75, 4.82, 9.59], [5.06, 0.13, 8.16], [8.07, 11.11, 8.27], [2.26, 4.98, 9.33], [4.37, 5.95, 11.25], [1.18, 7.69, 8.44]], "Pb": [[7.16, 10.31, 1.45], [2.2, 8.84, 1.05], [6.42, 5.36, 6.1], [10.85, 5.37, 10.54], [3.66, 7.73, 3.99], [6.99, 6.6, 2.19], [7.35, 8.57, 5.5], [11.13, 9.41, 4.27], [4.99, 1.86, 3.18], [4.63, 11.7, 10.46], [1.76, 5.53, 6.35], [1.46, 0.41, 7.45], [3.98, 2.6, 6.32], [0.64, 10.91, 10.41], [8.5, 3.1, 1.94], [4.88, 9.33, 7.66], [10.15, 2.95, 7.79]]}}, "density": {"method": "The volume that VASP's r²SCAN+rVV10 gave after the learned potential's quench.", "known_error": "It was 4% from the measured density (root mean square) in 45 oxide glasses and dense films.", "g_per_cm3": 7.68}, "thermal_conductivity": {"method": "Calculated by the harmonic theory of Allen and Feldman, in r²SCAN+rVV10 without spin, by our plane-wave PAW DFT code. That relaxed the cell's atoms again at its volume, to 0.003 eV/Å, and found its force constants by perturbation theory, at 500 eV and Γ. They were interpolated to 4×4×4 wavevectors, with the long-ranged forces of the Born charges. A mode's diffusivity sums its couplings to the others by the heat flux, and we gave that sum's delta function a Gaussian's standard deviation of 0.84 meV, which is four spacings of the lower half of the modes. The modes have Bose–Einstein statistics, and the structure is frozen at every temperature. Anharmonicity, the long free paths of sound waves, any electrons' heat and a film's interfaces are left out.", "known_error": "It usually reads low, and it failed its check on films. For about 55 bulk oxide glasses at room temperature, it gave a median 0.8 of the measured value, and 0.65 to 1.1 for eight in ten. About a quarter of those were measured as diffusivities, which we multiplied by our own heat capacities. For 19 oxide and nitride films the median was 0.8 too, but that range was 0.5 to 1.6, and it predicted the changes between one laboratory's films no better than assuming none. In–Zn and In–Ga–Zn oxides read 0.45 to 0.75, and no oxide of Hf or Zr could be checked. Other temperatures are nearly unchecked, and the cold values can be much lower still, as Si₃N₄'s was at 100 K.", "at_300_k_w_per_m_k": 0.484, "along_x_y_and_z_at_300_k_w_per_m_k": [0.449, 0.464, 0.539], "by_temperature_w_per_m_k": {"100 K": 0.262, "150 K": 0.345, "200 K": 0.407, "250 K": 0.452, "300 K": 0.484, "400 K": 0.524, "500 K": 0.545, "600 K": 0.559}}, "dielectric_response": {"method": "Perturbation theory in r²SCAN+rVV10 by our DFT code, on a shifted 2×2×2 mesh, with the ions' part from the harmonic modes at Γ. One soft mode can dominate that part in a cell.", "known_error": "These weren't themselves checked against measurements. In 356 oxide cells both constants were a median 2% above those of a method in VASP, whose static constant erred by about 25% against measured oxides. That one was 1.6 to 1.8 times too high for five of nine films with much La or Zr, and only 0.4 to 0.6 of the four highest measured constants, those of Nb₂O₅, SrTa₂O₆, LaLuO₃ and a bismuth borate.", "electronic_dielectric_constant": 4.95, "static_dielectric_constant": 25.5, "mean_born_charges_e": {"Bi": 4.06, "Hf": 5.16, "Nb": 5.74, "O": -2.62, "Pb": 3.14}}, "run_times": ["r²SCAN+rVV10 relaxation, perturbation theory with a field and Allen–Feldman sums in our DFT code (101 atoms): 803 s on 16 vCPUs (AMD EPYC)."]}